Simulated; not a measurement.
{"formula": "Zr2ZnC", "space_group": "R-3m", "property": "Bader charges", "method": {"name": "r²SCAN, with Bader's analysis of the density", "program": "our DFT code", "known_error": "In our tests on over 100 crystals, our DFT code's and VASP's mean charges of an element differed by 0.01 e in the median, and by about 0.3 e at most, in perchlorates, where our DFT code's match a calculation with all the electrons."}, "notes": ["A Bader charge is not an oxidation state: in a salt it's usually smaller, and in an alloy it also counts how the atoms share the space.", "Our own script averages the atoms' charges, and gives any maximum of the density on a bond between two like atoms of a non-metal or metalloid to those atoms.", "Electrons between the atoms, as in an electride, count as an atom's unless the density has a maximum there."], "values": {"mean_charges_e": {"Zr": 1.6, "Zn": -1.04, "C": -2.16}, "mean_basin_volumes_Å3": {"Zr": 14.3, "Zn": 23.6, "C": 14.5}}, "structure": {"cell": {"a": 3.322, "c": 20.945}, "sites": [["Zr", "6c", 0, 0, 0.2278], ["Zn", "3a", 0, 0, 0], ["C", "3b", 0, 0, 0.5]], "relaxed_in": "r²SCAN", "starting_structure": "a calculated one from the Alexandria database"}, "ground_state": {"method": "r²SCAN", "program": "our DFT code", "energy_above_hull_meV_per_atom": 57, "magnetic_order": "none"}, "notes_on_the_results": {"notes": ["The remaining notes are on the crystal's structure and ground state.", "Another structure of this formula, one from Alexandria in space group Cmcm, lies 45 meV per atom below the crystal."]}, "run_times": {"this_property": ["Our DFT code, r²SCAN single point with Bader charges (4 atoms, 3,200 k-points): 26 s on 4 vCPUs (Intel Xeon)."]}}